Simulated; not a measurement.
{"material": "amorphous SiO₂/largely crystalline HfO₂ with an oxide layer of 75% Ca and 25% Ti", "family": "dipole layers between amorphous silica and largely crystalline hafnia", "design": {"dopant": "Ti", "codopant": "Ca", "share": 75}, "added_cations_1e14_per_cm2": {"Ca": 5.44, "Ti": 1.81}, "method": "Learned potentials made this structure. NEP89 quenched the two films, and PET-MAD relaxed them, and then, with every mass set to 25 u, melted the middle of the stack at 5000 K, held it at 3200 K for 4.5 ps, cooled it to 1400 K in 9 ps and then to 100 K, and relaxed it. r²SCAN at 500 eV (PAW, Γ point, dipole correction) then relaxed it for up to 12 steps, towards 0.12 eV/Å. Atoms tagged 0 stayed where the potentials put them, and those tagged 2 moved as one body. The undoped stacks' and crystalline oxides' values were calculated beforehand in the DFT code, with the same PAW files. A threshold shift is the vacuum step of a blank, which is the same stack with a layer of HfO₂, less this stack's.", "check_against_measurements": "This method missed its check: for six elements, differences between mean shifts were 0.32 V off, where 0.25 was allowed and predicting no change gives 0.44. That supports a large change's direction, and not its size. The other quantities are unchecked. No measured shift was compared for Ca. Measured with Ti alone, in other stacks: about +0.25 V for 1 nm of its oxide (Maeng et al., Applied Physics Letters 96, 082905, 2010).", "limits": "There is no silicon channel, gate metal or fixed charge, and the layer was put at the interface by hand. The potentials have no explicit long-range electrostatics. PET-MAD's energies favour large dipoles more than r²SCAN's do, so it probably exaggerates differences between layers. The slab's free faces can set its gap. The melt's height is fixed by an assumed volume for each oxide, which the added thickness mostly repeats.", "note": "This is one small glass. Its step scatters from glass to glass by 0.6 to 1.2 V, depending on the layer, so only the mean of many is a prediction. A state's shares are as the DFT code divides it among the atoms, and another division would give other shares.", "zero_of_the_shifts": "The blank only adds HfO₂ to HfO₂, which should shift nothing, yet its vacuum step lies 0.26 ± 0.05 V from that of the stack with no layer, for an unknown cause. So the zero of these shifts is unsure by about that much, and those from the blank were mostly more negative than the measured ones.", "threshold_shift_of_all_cells_V": {"mean": -0.563, "standard_error": 0.072, "cells": 128, "mean_from_the_stack_with_no_layer": -0.298}, "r2SCAN": {"vacuum_step_hafnia_less_silica_eV": -0.697, "slab_gap_eV": 3.507, "highest_filled_state_shares": {"Si": 0.0, "O": 0.95, "Hf": 0.04, "Ti": 0.0, "Ca": 0.0}, "lowest_empty_state_shares": {"Si": 0.01, "O": 0.17, "Hf": 0.01, "Ti": 0.81, "Ca": 0.01}, "threshold_shift_V": -1.156, "largest_force_left_eV_per_angstrom": 0.263, "dopants": {"Ca": {"effective_coordination_number": 4.75, "oxygen_bond_angstrom": 2.318, "share_of_its_oxygens_on_Si": 0.43, "share_of_its_oxygens_on_Hf": 0.57}, "Ti": {"effective_coordination_number": 4.18, "oxygen_bond_angstrom": 1.896, "share_of_its_oxygens_on_Si": 0.29, "share_of_its_oxygens_on_Hf": 0.43}}, "Si_O_Si_bridges": 43, "oxygens_on_one_Si": 10, "O_O_bonds": 0}, "structure_from_the_learned_potentials": {"cell_angstrom": [10.5, 10.5, 29.0], "elements": "Si Si Si O O O O O Si O O O O O O O O O Si O Si O O O Si O O O O O Si O Si O O Si Si O Si Si Si O O O Si O O O Si O O Si O Si Si O O O O O O O O Si O O O Si Si O Si Si Hf O O Hf Hf O Hf O O O O O O Hf O Hf O Hf Hf O O Hf Hf O O O O Hf O O Hf O O O O Hf Hf Hf O Hf O O O O O Hf O O O O O Hf O Hf Hf O Hf O O O Hf O Hf O O O O O Hf O O O Ti O O Ca O O O Ca Ca O O Ti O Ca O Ca Ca O", "tags": "101000110010010110110100101010110101100011110110011011010001100101011000122122212221121222221212122211121121112211112121112121221111222221211121111111111111111111", "positions_angstrom": [[3.419, 9.881, 13.076], [5.356, 6.507, 6.099], [5.436, 1.783, 9.417], [4.18, 5.397, 5.938], [1.628, 4.806, 5.867], [1.114, 8.47, 8.033], [4.74, 2.79, 10.413], [2.664, 3.328, 11.911], [8.049, 5.33, 6.311], [6.78, 2.412, 8.764], [10.454, 9.895, 14.996], [6.089, 2.103, 6.247], [2.906, 4.525, 8.163], [0.591, 2.391, 13.222], [0.042, 10.028, 6.235], [0.102, 4.717, 12.171], [5.133, 4.157, 12.628], [6.75, 5.894, 5.506], [2.831, 5.602, 9.386], [4.686, 9.466, 12.097], [1.043, 8.726, 6.441], [5.576, 8.242, 9.964], [2.514, 9.02, 5.882], [9.442, 9.755, 8.567], [0.185, 1.713, 9.804], [4.476, 9.098, 7.786], [3.911, 9.542, 14.575], [7.927, 3.803, 6.82], [1.957, 9.05, 12.891], [8.487, 1.21, 7.016], [0.184, 4.69, 10.592], [1.332, 1.193, 10.867], [0.017, 8.71, 9.191], [8.762, 3.879, 13.878], [3.513, 2.834, 6.226], [1.866, 1.962, 12.229], [8.568, 0.419, 11.724], [0.571, 7.324, 5.781], [4.574, 1.642, 6.599], [4.758, 7.742, 8.619], [5.049, 3.364, 16.108], [9.219, 1.221, 10.422], [5.714, 0.429, 10.198], [5.009, 6.268, 17.918], [0.358, 5.767, 6.22], [0.443, 3.28, 9.887], [0.619, 8.964, 10.676], [5.62, 6.753, 7.682], [9.351, 6.058, 8.746], [1.379, 5.692, 10.116], [9.206, 5.048, 9.976], [4.083, 9.208, 6.205], [3.879, 5.221, 10.543], [10.335, 3.892, 13.543], [9.804, 0.37, 7.439], [9.571, 7.455, 9.466], [4.896, 7.964, 5.48], [0.142, 5.61, 7.841], [4.504, 1.344, 8.203], [7.456, 9.698, 11.431], [8.051, 1.346, 12.935], [0.369, 1.413, 8.143], [4.37, 0.25, 5.781], [4.147, 3.891, 11.446], [9.456, 5.36, 5.484], [0.454, 4.684, 14.789], [3.315, 7.041, 8.786], [0.393, 8.99, 12.298], [5.868, 9.532, 10.936], [8.207, 6.273, 7.632], [3.06, 4.377, 6.539], [7.349, 2.369, 7.228], [6.705, 7.539, 18.302], [10.118, 5.138, 23.464], [6.621, 7.945, 23.519], [8.431, 10.082, 19.41], [1.371, 9.096, 23.088], [10.12, 10.388, 23.465], [8.368, 3.845, 23.093], [8.281, 0.918, 17.921], [1.37, 7.626, 21.697], [1.368, 5.101, 21.506], [3.118, 5.138, 23.459], [1.425, 0.917, 17.825], [8.374, 8.67, 17.884], [3.12, 1.262, 21.989], [4.868, 0.987, 17.86], [8.372, 9.095, 23.092], [6.616, 2.695, 23.52], [6.619, 1.259, 21.994], [1.369, 3.846, 23.087], [8.367, 2.374, 21.706], [6.666, 3.691, 19.673], [3.12, 6.512, 21.989], [8.415, 4.8, 19.389], [4.878, 10.351, 21.507], [6.619, 8.957, 19.724], [3.12, 7.948, 23.515], [4.875, 5.102, 21.508], [4.87, 3.846, 23.09], [3.489, 2.883, 16.072], [3.166, 3.694, 19.432], [1.425, 10.066, 19.34], [8.37, 7.625, 21.703], [10.065, 7.402, 16.022], [10.194, 8.948, 19.586], [8.369, 5.098, 21.509], [3.154, 7.383, 18.048], [10.144, 7.505, 18.109], [3.022, 2.189, 18.059], [4.872, 7.626, 21.701], [10.117, 1.26, 21.992], [3.233, 8.95, 19.44], [1.314, 3.427, 17.707], [1.39, 6.102, 17.902], [6.645, 6.234, 19.886], [8.369, 10.349, 21.51], [6.729, 2.238, 18.209], [6.619, 5.136, 23.466], [10.132, 0.967, 19.743], [3.167, 6.204, 19.807], [9.734, 1.864, 15.905], [1.368, 10.351, 21.505], [10.079, 2.163, 17.927], [10.123, 7.947, 23.515], [4.906, 10.108, 19.362], [4.873, 9.096, 23.09], [1.367, 2.375, 21.698], [1.334, 4.762, 19.394], [3.142, 6.965, 16.048], [6.603, 0.992, 19.852], [10.116, 6.211, 19.81], [6.621, 6.509, 21.993], [4.87, 2.376, 21.7], [10.119, 6.51, 21.991], [6.62, 10.386, 23.468], [3.121, 10.388, 23.458], [8.342, 6.157, 17.871], [3.118, 2.698, 23.513], [6.164, 2.184, 15.87], [4.925, 4.887, 19.413], [3.124, 0.972, 19.818], [10.12, 2.697, 23.517], [5.186, 8.784, 17.552], [9.346, 0.71, 14.593], [2.944, 0.932, 12.9], [7.962, 9.977, 14.993], [1.702, 8.598, 15.363], [10.109, 3.652, 19.527], [5.135, 3.589, 17.755], [8.354, 3.481, 17.716], [5.213, 6.805, 15.143], [8.813, 5.242, 15.732], [1.43, 8.645, 17.733], [10.059, 7.925, 13.2], [8.991, 8.322, 14.81], [5.49, 4.658, 15.312], [2.156, 4.831, 15.993], [9.923, 10.325, 12.484], [6.76, 3.136, 13.602], [5.697, 10.382, 15.841], [7.547, 7.231, 15.034]]}, "structure_after_r2SCAN": {"cell_angstrom": [10.5, 10.5, 29.0], "elements": "Si Si Si O O O O O Si O O O O O O O O O Si O Si O O O Si O O O O O Si O Si O O Si Si O Si Si Si O O O Si O O O Si O O Si O Si Si O O O O O O O O Si O O O Si Si O Si Si Hf O O Hf Hf O Hf O O O O O O Hf O Hf O Hf Hf O O Hf Hf O O O O Hf O O Hf O O O O Hf Hf Hf O Hf O O O O O Hf O O O O O Hf O Hf Hf O Hf O O O Hf O Hf O O O O O Hf O O O Ti O O Ca O O O Ca Ca O O Ti O Ca O Ca Ca O", "tags": "101000110010010110110100101010110101100011110110011011010001100101011000122122212221121222221212122211121121112211112121112121221111222221211121111111111111111111", "positions_angstrom": [[3.594, 9.721, 12.972], [5.356, 6.507, 6.099], [5.486, 1.718, 9.43], [4.18, 5.397, 5.938], [1.628, 4.806, 5.867], [1.114, 8.47, 8.033], [5.064, 2.73, 10.595], [2.908, 3.222, 11.87], [8.049, 5.33, 6.311], [6.78, 2.412, 8.764], [10.721, 9.316, 14.966], [6.089, 2.103, 6.247], [2.906, 4.525, 8.163], [0.809, 2.151, 12.857], [0.042, 10.028, 6.235], [0.429, 4.674, 12.155], [5.243, 4.391, 12.63], [6.75, 5.894, 5.506], [2.876, 5.595, 9.371], [4.937, 9.342, 12.075], [1.043, 8.726, 6.441], [5.65, 8.162, 9.916], [2.514, 9.02, 5.882], [9.442, 9.755, 8.567], [0.325, 1.67, 9.78], [4.476, 9.098, 7.786], [4.013, 9.399, 14.472], [7.927, 3.803, 6.82], [2.16, 8.851, 12.731], [8.487, 1.21, 7.016], [0.276, 4.68, 10.582], [1.642, 1.123, 10.58], [0.017, 8.71, 9.191], [9.024, 3.554, 13.452], [3.513, 2.834, 6.226], [2.135, 1.803, 11.993], [8.762, 0.186, 11.705], [0.571, 7.324, 5.781], [4.574, 1.642, 6.599], [4.758, 7.742, 8.619], [5.845, 2.684, 15.775], [9.444, 1.086, 10.493], [5.813, 0.333, 10.135], [5.727, 5.568, 17.412], [0.358, 5.767, 6.22], [0.486, 3.246, 9.909], [0.704, 8.892, 10.631], [5.62, 6.753, 7.682], [9.351, 6.058, 8.746], [1.438, 5.702, 10.082], [9.281, 5.06, 10.011], [4.083, 9.208, 6.205], [3.988, 5.158, 10.453], [10.618, 3.588, 13.333], [9.804, 0.37, 7.439], [9.55, 7.464, 9.451], [4.896, 7.964, 5.48], [0.142, 5.61, 7.841], [4.504, 1.344, 8.203], [7.65, 9.525, 11.247], [8.133, 0.977, 12.929], [0.369, 1.413, 8.143], [4.37, 0.25, 5.781], [4.312, 3.919, 11.441], [9.456, 5.36, 5.484], [0.697, 4.1, 14.72], [3.315, 7.041, 8.786], [0.564, 8.745, 12.256], [6.039, 9.433, 10.865], [8.207, 6.273, 7.632], [3.06, 4.377, 6.539], [7.349, 2.369, 7.228], [7.446, 6.853, 17.641], [10.889, 4.43, 23.041], [7.392, 7.237, 23.097], [9.168, 9.375, 18.964], [2.142, 8.388, 22.666], [10.891, 9.68, 23.042], [9.14, 3.137, 22.67], [9.064, 0.267, 17.531], [2.141, 6.918, 21.275], [2.139, 4.394, 21.083], [3.89, 4.43, 23.037], [2.152, 0.27, 17.411], [9.183, 8.04, 17.336], [3.891, 0.554, 21.567], [5.561, 0.315, 17.5], [9.143, 8.387, 22.67], [7.388, 1.987, 23.098], [7.39, 0.551, 21.572], [2.14, 3.138, 22.665], [9.138, 1.666, 21.284], [7.402, 2.992, 19.32], [3.892, 5.804, 21.567], [9.136, 4.117, 19.017], [5.649, 9.643, 21.084], [7.381, 8.256, 19.122], [3.892, 7.24, 23.092], [5.646, 4.394, 21.085], [5.641, 3.138, 22.667], [4.267, 2.326, 15.642], [3.919, 3.02, 19.038], [2.15, 9.399, 18.933], [9.141, 6.917, 21.281], [10.748, 6.737, 15.664], [10.913, 8.25, 19.192], [9.14, 4.391, 21.087], [3.933, 6.756, 17.608], [10.906, 6.791, 17.748], [3.761, 1.536, 17.675], [5.643, 6.918, 21.279], [10.888, 0.552, 21.57], [3.936, 8.264, 19.082], [2.074, 2.772, 17.296], [2.133, 5.441, 17.493], [7.376, 5.572, 19.395], [9.14, 9.642, 21.087], [7.471, 1.539, 17.85], [7.39, 4.428, 23.044], [10.898, 0.279, 19.342], [3.944, 5.539, 19.369], [10.332, 1.39, 15.544], [2.139, 9.643, 21.083], [10.841, 1.525, 17.572], [10.894, 7.24, 23.093], [5.626, 9.386, 18.953], [5.644, 8.388, 22.668], [2.138, 1.667, 21.276], [2.101, 4.097, 18.979], [3.763, 6.36, 15.574], [7.36, 0.262, 19.442], [10.905, 5.508, 19.428], [7.392, 5.802, 21.571], [5.641, 1.668, 21.278], [10.89, 5.803, 21.569], [7.391, 9.678, 23.046], [3.892, 9.68, 23.036], [9.138, 5.506, 17.547], [3.889, 1.99, 23.091], [6.913, 1.465, 15.618], [5.692, 4.251, 18.993], [3.842, 0.298, 19.404], [10.891, 1.99, 23.094], [5.726, 8.107, 17.167], [9.561, 0.138, 14.55], [3.174, 0.757, 12.66], [8.242, 9.358, 14.879], [2.18, 8.036, 15.083], [10.862, 2.972, 19.113], [5.89, 2.916, 17.4], [9.042, 2.834, 17.361], [5.728, 5.94, 14.62], [9.021, 4.408, 15.56], [2.156, 7.99, 17.351], [10.255, 7.602, 13.053], [9.437, 7.771, 14.907], [6.46, 3.92, 14.978], [2.66, 4.212, 15.567], [10.099, 10.083, 12.521], [7.051, 2.932, 12.964], [6.054, 9.78, 15.479], [7.886, 6.678, 15.395]]}, "run_times": ["melt and quench of 2 cells with the learned potential PET-MAD, 64 runs (162 atoms): 3,599 to 6,695 s each on 4 vCPUs (AMD EPYC, Intel Xeon).", "r²SCAN relaxation, 128 runs (162 atoms): 122 to 796 s each on 16 vCPUs (AMD EPYC, Intel Xeon).", "HSE06 single point, 4 runs (162 atoms): 448 to 781 s each on 16 vCPUs (AMD EPYC, Intel Xeon)."]}